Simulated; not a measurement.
{"material": "amorphous Hf₈₉Ta₁₁ oxide", "family": "amorphous high-κ oxides", "design": {"base": "Hf", "second": "Ta", "second_percent": 11, "third": null, "third_percent": 0, "fourth": null, "fourth_percent": 0, "nitrogen": 0}, "nominal_atomic_percent": {"Hf": 29.13, "O": 67.27, "Ta": 3.6}, "method": "One cell of this glass, which learned potentials quenched from the melt and DFT then relaxed. One cell's values scatter about the glass's. Springs kept the hot anions from pairing. So fast a quench leaves more disorder than a real glass has, and the composition may really crystallise or unmix. VASP then calculated the cells in r²SCAN+rVV10 at one k-point, without spin. A cell counts as relaxed if no force is over 0.15 eV/Å. A learned potential proposes how the ions follow a strain or a field, and directions in which it slides are pinned. That can leave one cell's modulus a fifth too high. The moduli are Voigt's averages, an upper bound. Neighbours are counted within 1.32 times the cation's usual distance to its three nearest anions, and their means are over the cations. The mean bond length averages each kind of bond's median. The formation energy is from the elements' crystals and molecules, whose runs had their own cutoff and k-meshes, with no correction. The electrons' responses are plain r²SCAN's. The spectrum is of independent electrons on a finer mesh, with the empty bands raised by HSE06's shift. Tauc's line is fitted where α is 30,000 to 200,000 per cm, and no gap is given where it ends well below the cells' lowest transitions. The index is at 633 nm, from ε∞ in a finite field, with that spectrum's dispersion.", "check_against_measurements": {"summary": "Against measurements on dense films and bulk glasses of oxides and oxynitrides, this method's mean error, and its root-mean-square error in a change, were: density 1% low and 5% (45 cases); Young's modulus 18% low and 21% (29 cases); index 1% high and 3% (34 cases); dielectric constant κ 3% low and 37% (76 cases); Tauc gap 13% low and 23% (31 cases, and 1 with no value). Over amorphous materials of all sorts, they were 1% high and 2% for 50 bond lengths, and 1% high and 13% for 53 coordination numbers. No formation energy or thermal conductivity was compared.", "properties": {"density": {"bar": "met", "least_change_taken_as_resolved": "12%"}, "Young's modulus": {"bar": "missed, with an error in a change of 21% (23% among films), against a bar of 11% and 64% for predicting no change", "least_change_taken_as_resolved": "26%"}, "refractive index": {"bar": "missed, with an error in a change of 4.1% among films, against a bar of 3.5% and 19% for predicting no change", "least_change_taken_as_resolved": "7%"}, "dielectric constant κ": {"bar": "missed, with an error in a change of 37% (45% among films), against a bar of 15% and 90% for predicting no change", "least_change_taken_as_resolved": "57%"}, "Tauc gap": {"bar": "missed, with an error in a change of 23%, against a bar of 9% and 39% for predicting no change", "least_change_taken_as_resolved": "26%"}, "mean bond length": {"bar": "missed, with an error in a change of 2.7% among films, against a bar of 2% and 22% for predicting no change", "least_change_taken_as_resolved": "4%"}, "mean coordination number": {"bar": "missed, with an error in a change of 13% (15% among films), against a bar of 10% and 69% for predicting no change", "least_change_taken_as_resolved": "17%"}}}, "atoms_in_the_cell": {"Hf": 29, "O": 68, "Ta": 4}, "density_g_per_cm3": 9.151, "youngs_modulus_gpa": 150.388, "mean_coordination": 6.364, "mean_bond_length_angstrom": 2.098, "formation_energy_ev_per_atom": -3.625, "bulk_modulus_gpa": 134.461, "shear_modulus_gpa": 57.243, "failures": [], "structure_from_the_learned_potential": {"cubic_cell_side_angstrom": 10.851, "positions_angstrom": {"Hf": [[6.87, 6.63, 5.35], [4.43, 4.801, 4.376], [7.912, 9.499, 6.427], [1.108, 6.579, 5.436], [9.697, 3.754, 5.64], [6.818, 3.666, 8.79], [8.804, 2.426, 0.879], [8.495, 8.776, 10.164], [9.459, 8.456, 3.071], [3.587, 10.693, 1.649], [1.31, 9.453, 4.157], [0.522, 0.449, 10.193], [3.978, 5.15, 7.463], [3.701, 2.611, 9.69], [2.66, 2.787, 2.185], [2.686, 10.277, 7.054], [7.955, 5.524, 2.431], [0.396, 3.405, 8.842], [9.025, 0.774, 4.367], [0.243, 8.429, 8.39], [8.983, 6.0, 7.773], [6.814, 10.386, 1.501], [5.29, 4.469, 1.189], [10.786, 5.059, 0.972], [1.419, 8.436, 0.572], [5.464, 10.024, 4.406], [2.477, 5.781, 10.077], [5.324, 1.56, 6.736], [8.384, 0.892, 8.476]], "O": [[2.985, 1.703, 6.837], [2.287, 7.406, 3.824], [9.622, 6.623, 1.776], [10.167, 1.018, 0.777], [6.671, 5.872, 1.026], [3.986, 9.315, 8.386], [6.199, 8.655, 5.702], [9.519, 7.27, 9.292], [5.172, 10.348, 0.246], [6.862, 3.154, 1.772], [1.845, 8.642, 6.227], [10.842, 5.089, 4.821], [3.695, 1.707, 0.71], [7.331, 5.513, 8.714], [7.655, 10.731, 10.329], [6.615, 8.472, 9.503], [3.474, 9.61, 3.637], [10.622, 9.292, 10.382], [1.71, 7.698, 9.478], [8.285, 9.01, 1.377], [4.604, 3.326, 2.786], [8.234, 7.564, 6.687], [5.417, 0.679, 2.756], [3.328, 4.236, 0.35], [7.878, 2.377, 9.905], [8.006, 7.076, 3.734], [5.679, 8.957, 2.598], [10.42, 10.406, 3.674], [4.028, 5.761, 2.403], [10.048, 3.546, 10.589], [2.289, 0.938, 2.772], [10.701, 8.011, 4.654], [4.406, 10.706, 5.974], [2.886, 5.506, 5.797], [9.552, 4.037, 7.746], [3.388, 8.474, 1.246], [0.75, 3.209, 6.739], [2.61, 3.284, 4.305], [1.066, 3.815, 1.92], [2.539, 4.161, 8.636], [1.708, 2.06, 9.779], [4.912, 3.377, 7.88], [10.656, 2.101, 4.692], [6.445, 4.818, 3.736], [5.509, 3.56, 10.283], [6.623, 10.585, 7.678], [9.084, 9.648, 8.297], [4.059, 6.327, 8.967], [7.206, 2.235, 7.398], [8.151, 2.781, 4.422], [4.758, 1.023, 8.822], [5.491, 5.369, 6.183], [0.545, 8.755, 2.282], [10.239, 1.501, 8.779], [1.558, 0.203, 5.42], [5.223, 2.906, 5.122], [8.953, 0.449, 6.365], [0.582, 5.222, 9.771], [8.283, 5.208, 5.905], [8.136, 9.671, 4.331], [1.168, 10.284, 8.37], [1.551, 6.429, 0.946], [7.937, 0.999, 2.485], [6.58, 0.826, 4.987], [0.132, 6.733, 7.211], [2.078, 10.401, 0.317], [5.009, 6.945, 4.333], [9.254, 4.051, 2.061]], "Ta": [[6.411, 2.417, 3.589], [3.931, 7.621, 2.914], [5.472, 9.961, 9.21], [1.662, 2.149, 5.477]]}}, "structure_relaxed_by_dft": {"cubic_cell_side_angstrom": 10.824, "positions_angstrom": {"Hf": [[6.853, 6.614, 5.359], [4.406, 4.787, 4.369], [7.899, 9.465, 6.427], [1.086, 6.53, 5.413], [9.651, 3.725, 5.63], [6.811, 3.668, 8.754], [8.772, 2.431, 0.873], [8.503, 8.747, 10.132], [9.421, 8.433, 3.067], [3.579, 10.67, 1.651], [1.291, 9.406, 4.167], [0.524, 0.459, 10.179], [3.971, 5.133, 7.446], [3.703, 2.595, 9.657], [2.658, 2.796, 2.16], [2.686, 10.284, 7.046], [7.933, 5.512, 2.439], [0.402, 3.392, 8.813], [8.978, 0.772, 4.35], [0.293, 8.415, 8.318], [8.989, 5.981, 7.766], [6.799, 10.362, 1.481], [5.275, 4.467, 1.175], [10.743, 5.058, 0.959], [1.404, 8.422, 0.568], [5.472, 9.994, 4.401], [2.463, 5.765, 10.05], [5.33, 1.562, 6.707], [8.368, 0.895, 8.448]], "O": [[2.967, 1.698, 6.828], [2.275, 7.397, 3.859], [9.58, 6.626, 1.758], [10.118, 1.009, 0.783], [6.641, 5.882, 1.036], [3.977, 9.284, 8.35], [6.182, 8.624, 5.722], [9.539, 7.263, 9.257], [5.155, 10.298, 0.243], [6.847, 3.159, 1.747], [1.753, 8.629, 6.301], [10.797, 5.05, 4.778], [3.715, 1.699, 0.703], [7.334, 5.516, 8.723], [7.625, 10.698, 10.294], [6.63, 8.439, 9.431], [3.459, 9.579, 3.643], [10.603, 9.281, 10.347], [1.715, 7.677, 9.453], [8.27, 9.0, 1.37], [4.61, 3.309, 2.769], [8.245, 7.536, 6.673], [5.408, 0.675, 2.751], [3.314, 4.221, 0.357], [7.849, 2.368, 9.872], [7.983, 7.056, 3.741], [5.642, 8.932, 2.579], [10.371, 10.35, 3.692], [3.989, 5.729, 2.418], [10.01, 3.545, 10.555], [2.291, 0.955, 2.78], [10.647, 7.959, 4.649], [4.409, 10.682, 5.955], [2.879, 5.49, 5.782], [9.51, 4.002, 7.736], [3.368, 8.454, 1.246], [0.748, 3.194, 6.71], [2.608, 3.305, 4.274], [1.05, 3.798, 1.891], [2.531, 4.152, 8.607], [1.703, 2.077, 9.801], [4.904, 3.362, 7.853], [10.629, 2.076, 4.669], [6.424, 4.788, 3.724], [5.495, 3.556, 10.243], [6.615, 10.57, 7.651], [9.078, 9.636, 8.271], [4.063, 6.3, 8.959], [7.202, 2.24, 7.359], [8.134, 2.783, 4.411], [4.751, 1.013, 8.793], [5.485, 5.344, 6.171], [0.545, 8.729, 2.29], [10.224, 1.501, 8.753], [1.57, 0.193, 5.399], [5.195, 2.894, 5.103], [8.93, 0.448, 6.344], [0.568, 5.214, 9.736], [8.267, 5.187, 5.901], [8.06, 9.659, 4.305], [1.188, 10.289, 8.375], [1.541, 6.416, 0.945], [7.906, 1.016, 2.473], [6.577, 0.835, 4.971], [0.153, 6.663, 7.198], [2.069, 10.383, 0.33], [5.009, 6.933, 4.323], [9.235, 4.046, 2.061]], "Ta": [[6.385, 2.42, 3.567], [3.922, 7.611, 2.913], [5.47, 9.923, 9.181], [1.655, 2.142, 5.43]]}}, "run_times": ["melt and quench on the learned potential PET-MAD-S 1.6 (with VASP's single points, to correct its pressure), 6 runs (97 to 101 atoms): 5,211 to 7,872 s each on 4 vCPUs (AMD EPYC, Intel Xeon).", "r²SCAN+rVV10 relaxation in VASP, 6 runs (97 to 101 atoms): 341 to 1,089 s each on 16 vCPUs (AMD EPYC, Intel Xeon).", "r²SCAN response to a field in VASP, 4 runs (97 to 101 atoms): 1,085 to 1,939 s each on 16 vCPUs (AMD EPYC, Intel Xeon).", "r²SCAN+rVV10 force constants in VASP, 4 runs (97 to 101 atoms): 641 to 941 s each on 16 vCPUs (AMD EPYC).", "r²SCAN+rVV10 elastic constants in VASP, 6 runs (97 to 101 atoms): 815 to 1,327 s each on 16 vCPUs (AMD EPYC).", "HSE06 levels in VASP, 4 runs (97 to 101 atoms): 219 to 303 s each on 16 vCPUs (AMD EPYC, Intel Xeon).", "r²SCAN optical spectrum in VASP, 4 runs (97 to 101 atoms): 448 to 874 s each on 16 vCPUs (AMD EPYC, Intel Xeon)."]}